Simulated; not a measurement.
{"formula": "Cd0.1Mg0.9CN2", "space_group": "R-3m", "property": "random alloy", "of": {"alloy": "Cd1-xMgxCN2", "x": 0.9}, "method": {"name": "r²SCAN on a special quasirandom cell of 120 atoms, at 0 K and without the entropy of mixing; the gap is HSE06's without spin–orbit coupling, self-consistent on one k-point, plus what a dense mesh adds in the end members, and with degenerate band edges averaged", "program": "The DFT code, and icet 4.0 for the arrangement", "known_error": "In our tests on crystals other than halides to which it gave 4 to 6 eV, HSE06 missed 14 measured band gaps by 0.4 eV on average, nearly always too narrow, and 28 edges of absorption by as much, either way."}, "notes": ["A point with no name holds a band edge of an end member, and in the alloy may lie on a valley's slope.", "In our tests two codes' mixing energies differed by up to 1.3 meV per atom, which here would be 0.06 eV in the interaction parameter.", "The cell holds only 3 Cd atoms, so it is a rough stand-in for a random alloy, above all for the bowing.", "The distances are means over each shared site's 6 nearest atoms.", "The formation energy is relative to hcp Cd, hcp Mg, graphite and N₂ molecules.", "Coordinates of k are in the reciprocal axes of the conventional cell."], "structure": {"cell": {"a": 3.293, "c": 14.171}, "sites": [[{"Cd": 0.1, "Mg": 0.9}, "3a", 0, 0, 0], ["C", "3b", 0, 0, 0.5], ["N", "6c", 0, 0, 0.4137]], "relaxed_in": "r²SCAN", "starting_structure": "one between the relaxed CdCN2 and MgCN2, both begun in the structure of CdCN2, which is a measured one from the Crystallography Open Database"}, "values": {"band_gap_eV": 4.75, "band_gap_with_spin_orbit_eV": 4.75, "gap_type": "indirect", "valence_top_at": "zone-boundary point k = (0, 0, 1.5)", "conduction_bottom_at": "zone-boundary point k = (0.5, 0, 0.5)", "least_direct_gap_at_the_points_calculated_eV": 5.78, "gaps_to_the_conduction_edge_at_other_points_eV": {"near k = (0.46, 0, 0.84)": 4.84}, "bowing_at_this_x_eV": 2.9, "end_members_gaps_in_this_structure_eV": {"CdCN2": 3.63, "MgCN2": 5.08}, "mixing_energy_meV_per_atom": 3.3, "interaction_parameter_eV_per_shared_site": 0.145, "formation_energy_eV_per_atom": -0.677, "density_g_per_cm3": 2.74, "volume_Å3_per_atom": 11.09, "volume_above_vegards_law_percent": 0.1, "mean_nearest_neighbour_distances_Å": {"Cd–N": 2.35, "Mg–N": 2.2}}, "ground_state": {"method": "r²SCAN", "program": "dft", "energy_above_hull_meV_per_atom": 3}, "notes_on_the_results": {"notes": ["The bowing is of the gap from zone-boundary point k = (0, 0, 1.5) to zone-boundary point k = (0.5, 0, 0.5), which is 4.41 eV in CdCN2 and 5.08 in MgCN2.", "The structure is the supercell's average, in CdCN2's symmetry, and the atoms lie up to 0.18 Å from its sites. A learned potential took the relaxation's first steps, and DFT finished it."]}, "run_times": {"this_property": ["r²SCAN single point, 2 runs (4 atoms): 4 s (864 k-points) and 5 s (196 k-points, spin-polarised) on 4 vCPUs.", "r²SCAN relaxation (4 atoms, 196 k-points, 5 steps): 5 s on 4 vCPUs (Intel Xeon 6975P-C).", "r²SCAN single point with band energies, 3 runs (4 atoms, 196 k-points): from 6 s (bands at 21 k-points) to 8 s (bands at 150 k-points) on 4 vCPUs (Intel Xeon), summing to 20 s.", "The learned potential PET-MAD, first guess at the structure, which DFT may not use (4 atoms): 13 s on 4 vCPUs (AMD EPYC).", "r²SCAN single point, 5 runs (4 atoms): from 6 s (196 k-points, spin-polarised) to 8 s (240 k-points) on 4 vCPUs (Intel Xeon), summing to 32 s.", "r²SCAN relaxation, 3 runs (4 atoms, 196 k-points): from 5 s (2 steps) to 8 s (6 steps) on 4 vCPUs (Intel Xeon), summing to 21 s.", "r²SCAN relaxation (120 atoms, 2×2×2 k-mesh, 4 steps): 22 s on 16 vCPUs (AMD EPYC).", "r²SCAN single point with band energies, 5 runs (4 atoms): from 4 s (196 k-points, bands at 39 k-points) to 7 s (196 k-points, bands at 150 k-points) on 4 vCPUs (Intel Xeon), summing to 24 s.", "r²SCAN single point with band energies (120 atoms, 1 k-point, bands at 7 k-points): 13 s on 16 vCPUs (AMD EPYC).", "The learned potential PET-MAD, relaxations of the shaken end members, with the choice of their supercell (120 atoms): 60 s on 4 vCPUs (AMD EPYC).", "HSE06 single point with band energies, 4 runs (4 atoms, bands at 5 k-points): from 4 s (196 k-points) to 11 s (30 k-points) on 16 vCPUs, summing to 26 s.", "icet and the learned potential PET-MAD, search for a special quasirandom structure, and its relaxation to start DFT from (120 atoms): 60 s on 4 vCPUs (AMD EPYC).", "r²SCAN+SOC single point with band energies, 2 runs (4 atoms, 30 k-points, bands at 5 k-points): 6 to 7 s each on 4 vCPUs (Intel Xeon).", "HSE06 single point with unfolded bands (120 atoms, 1 k-point, bands at 3 k-points): 18 min on 16 vCPUs (Intel Xeon).", "Together these used 5.5 vCPU-hours.", "Its runs, timed or not, include those on its pure end members."]}}